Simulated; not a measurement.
{"formula": "BaAlNbO5", "space_group": "C2/c", "property": "Seebeck coefficient against doping and temperature", "of": {"carriers": "electrons"}, "method": {"name": "Boltzmann equation at a constant relaxation time, on HSE06's bands with spin–orbit coupling, as our own script fitted them to its levels and r²SCAN's", "program": "The DFT code and BoltzTraP2 26.3.1", "known_error": "In our only tests with gaps over 1 eV in r²SCAN, on three oxides and TiCoSb, whose gaps reach 2.2 eV, it fell short of all 14 measured coefficients, typically by a third."}, "notes": ["BoltzTraP2 interpolated the bands from 572 k-points that symmetry leaves distinct, and misses further points near the edges by about 1 meV.", "Each mass is that of one parabolic band with as many electrons and the same conductivity or Seebeck coefficient.", "While one sign of carrier conducts, the coefficient depends on how the relaxation time changes with energy, and not on its length. The second set of values has scattering in proportion to the density of states, which in doped crystals missed measurements by more, nearly always falling short, and sometimes had the wrong sign.", "Doping only moves the Fermi level in the static crystal's bands, which is crude at 10²¹ per cm³. Phonon drag and polarons are left out, and whether the crystal can be so doped or so heated isn't calculated.", "The remaining notes are on the crystal's structure and ground state.", "In a wide-gap oxide of Ti, V, Nb, Ta, Mo or W, the gap in r²SCAN is typically 0 to 15% below the measured edge of absorption, by our tests."], "caution": "Some of these results are doubtful; see the notes after them.", "structure": {"cell": {"a": 7.042, "b": 9.358, "c": 7.524, "beta": 114.39}, "sites": [["Ba", "4e", 0, 0.3321, 0.25], ["Al", "4e", 0, 0.6898, 0.25], ["Nb", "4a", 0, 0, 0], ["O", "4e", 0, 0.0556, 0.25], ["O", "8f", 0.0856, 0.1989, 0.605], ["O", "8f", 0.204, 0.4281, 0.8987]], "relaxed_in": "r²SCAN", "starting_structure": "a guess, made by putting other elements into a known structure and scaling its cell"}, "values": {"net_doping_per_cm3": [1e+18, 1e+19, 1e+20, 1e+21], "seebeck_coefficient_microvolt_per_K": {"300 K": [-712, -513, -315, -121], "600 K": [-773, -574, -376, -180], "900 K": [-808, -610, -411, -214]}, "seebeck_coefficient_with_scattering_by_density_of_states_microvolt_per_K": {"300 K": [-696, -499, -305, -130], "600 K": [-767, -568, -370, -172], "900 K": [-800, -602, -403, -205]}, "seebeck_coefficient_by_axis_microvolt_per_K": {"best conducting": {"300 K": [-716, -517, -319, -124], "600 K": [-776, -578, -379, -182], "900 K": [-810, -612, -413, -215]}, "second": {"300 K": [-665, -467, -268, -66], "600 K": [-714, -515, -317, -118], "900 K": [-751, -553, -355, -160]}, "third": {"300 K": [-645, -447, -248, -41], "600 K": [-691, -493, -294, -92], "900 K": [-752, -555, -358, -178]}}, "conductivity_over_relaxation_time_1e18_per_ohm_m_s": {"300 K": [0.016, 0.16, 1.6, 16], "600 K": [0.016, 0.16, 1.6, 15], "900 K": [0.015, 0.15, 1.5, 15]}, "conductivity_over_relaxation_time_by_axis_1e18_per_ohm_m_s": {"best conducting": {"300 K": [0.045, 0.45, 4.5, 45], "600 K": [0.045, 0.45, 4.5, 44], "900 K": [0.044, 0.44, 4.4, 43]}, "second": {"300 K": [0.0023, 0.023, 0.23, 1.5], "600 K": [0.0015, 0.015, 0.14, 1.1], "900 K": [0.0011, 0.011, 0.11, 0.88]}, "third": {"300 K": [0.0012, 0.012, 0.12, 0.68], "600 K": [0.00066, 0.0065, 0.063, 0.44], "900 K": [0.00045, 0.0045, 0.044, 0.34]}}, "fermi_level_above_the_conduction_band_bottom_eV": {"300 K": [-0.15, -0.09, -0.03, 0.05], "600 K": [-0.35, -0.23, -0.11, 0.03], "900 K": [-0.57, -0.39, -0.21, -0.01]}, "conductivity_mass_in_electron_masses": {"300 K": [1.7, 1.7, 1.7, 1.8], "600 K": [1.8, 1.8, 1.8, 1.8], "900 K": [1.9, 1.9, 1.9, 1.9]}, "seebeck_mass_in_electron_masses": {"300 K": [5.4, 5.4, 5.3, 4.6], "600 K": [4.4, 4.4, 4.3, 4.0], "900 K": [3.8, 3.8, 3.8, 3.6]}, "highest_power_factor_over_relaxation_time_1e10_W_per_m_K2_s": {"300 K": 25, "600 K": 49, "900 K": 68}, "doping_at_that_power_factor_per_cm3": {"300 K": 5e+20, "600 K": 1e+21, "900 K": 1e+21}, "seebeck_coefficient_at_that_power_factor_microvolt_per_K": {"300 K": -172, "600 K": -180, "900 K": -214}, "gap_of_these_bands_eV": 4.47}, "ground_state": {"method": "r²SCAN", "program": "dft", "energy_above_hull_meV_per_atom": 56, "magnetic_order": "none"}, "notes_on_the_results": {"notes": ["The bands are r²SCAN's, corrected by a fit to HSE06's own levels at 40 k-points. Near the edges the fit misses a point that is left out of it by about 2 meV, on average.", "The bands have a gap of 4.47 eV, against a gap of 3.46 eV in r²SCAN with spin–orbit coupling.", "Within 0.3 eV of their bottom, the conduction bands have minima at the zone-boundary point k = (0.5, 0.5, 0) (2 valleys) and at the zone-boundary point k = (0, 1, 0) (one valley, 0.16 eV higher). Here k is in the reciprocal axes of the conventional cell. Valleys with a barrier of under 15 meV between them count as one.", "The values without an axis are for grains of all orientations side by side. In so low a symmetry the axes are the conductivity's principal ones, which are found anew at each doping and temperature. It can conduct under 5% as well along the second and along the third as it does at best, so the coefficient there is of little use.", "The highest power factor is sought among the dopings of 10¹⁷ to 10²¹ per cm³ that give the coefficient the carriers' own sign, and leave the Fermi level within 0.5 eV of the gap. At 600 and 900 K it is still rising at one of those limits."]}, "run_times": {"this_property": ["r²SCAN+SOC single point with band energies, 9 runs (16 atoms, 45 k-points): from 15 s (bands at 10 k-points) to 55 s (bands at 88 k-points) on 16 vCPUs (Intel Xeon), summing to 5.1 min.", "Gaussian-process model of a hybrid's correction to the bands, 3 runs: 5 to 7 s each on 4 vCPUs (Intel Xeon), summing to 18 s.", "HSE06+SOC single point with band energies, 2 runs (16 atoms, 3×3×3 k-mesh, light settings): 96 s (bands at 12 k-points) and 1.9 min (bands at 18 k-points) on 16 vCPUs (Intel Xeon).", "BoltzTraP2, band interpolation and Boltzmann transport (16 atoms, 15 bands, 572 irreducible k-points): 10 s on 4 vCPUs (Intel Xeon).", "BoltzTraP2, band interpolation and search for valleys (16 atoms, 15 bands, 572 irreducible k-points): 5 s on 4 vCPUs (Intel Xeon).", "Together these used 2.3 vCPU-hours."]}}